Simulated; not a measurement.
{"formula": "Fe6AlGe", "space_group": "Cmmm", "property": "electric field gradients and quadrupole couplings", "method": {"name": "r²SCAN", "program": "dft", "known_error": "In our tests on 74 crystals, none a known magnet or with a U, 83 quadrupole couplings lay typically 10% from the measured ones, but small ones can be far off, and in four salts with nearly degenerate d orbitals Fe's Mössbauer splittings were mostly 1.6 to 3 times too large."}, "notes": ["The gradients are for atoms at rest. Vzz is the tensor's principal value of largest size. A coupling is the size of eQVzz/h, for the isotope's tabulated quadrupole moment Q (Stone, IAEA, INDC(NDS)-0833, 2021). A site's number counts its element's sites in the structure's order.", "The gradients are those of the magnetic state, whose order, uneven filling of the orbitals or slight distortion can give a site a gradient or an asymmetry that the structure's symmetry forbids. Where it makes a site's atoms differ, the largest is given. An NQR line leaves out the hyperfine field of that order, which would split it.", "The remaining notes are on the crystal's structure and ground state.", "r²SCAN puts the magnetic metals Cr, Fe and Co too low in energy beside many of their compounds, so one that has been made can seem unstable, most of all where that element is among its competing phases.", "r²SCAN can give a metal moments that are too large, or that the real one lacks, and can choose the wrong order."], "caution": "Some of these results are doubtful; see the notes after them.", "structure": {"cell": {"a": 7.307, "b": 10.319, "c": 10.313}, "sites": [["Fe", "2a", 0, 0, 0], ["Fe", "2b", 0.5, 0, 0], ["Fe", "2c", 0.5, 0, 0.5], ["Fe", "2d", 0, 0, 0.5], ["Fe", "8n", 0, 0.2492, 0.2499], ["Fe", "16r", 0.2495, 0.3746, 0.1249], ["Fe", "16r", 0.25, 0.3755, 0.3748], ["Al", "4i", 0, 0.2484, 0], ["Al", "4k", 0, 0, 0.2485], ["Ge", "4j", 0, 0.2489, 0.5], ["Ge", "4l", 0, 0.5, 0.2489]], "relaxed_in": "r²SCAN", "starting_structure": "a calculated one from the Alexandria database"}, "values": {"sites": {"Fe1": {"Vzz_1e21_V_per_m2": -4.99, "asymmetry": 0.09}, "Fe2": {"Vzz_1e21_V_per_m2": -5.94, "asymmetry": 0.3}, "Fe3": {"Vzz_1e21_V_per_m2": -6.39, "asymmetry": 0.09}, "Fe4": {"Vzz_1e21_V_per_m2": -5.64, "asymmetry": 0.31}, "Fe5": {"Vzz_1e21_V_per_m2": -5.73, "asymmetry": 0.01}, "Fe6": {"Vzz_1e21_V_per_m2": -5.26, "asymmetry": 0.19}, "Fe7": {"Vzz_1e21_V_per_m2": -6.03, "asymmetry": 0.16}, "Al1": {"Vzz_1e21_V_per_m2": 0.07, "asymmetry": 0.62, "Vzz_axis": "along b (towards a neighbouring Fe)", "isotope": "27Al", "quadrupole_coupling_size_MHz": 0.258, "highest_NQR_line_MHz": 0.073}, "Al2": {"Vzz_1e21_V_per_m2": 0.09, "asymmetry": 0.96, "Vzz_axis": "along c (towards a neighbouring Fe)", "isotope": "27Al", "quadrupole_coupling_size_MHz": 0.305, "highest_NQR_line_MHz": 0.081}, "Ge1": {"Vzz_1e21_V_per_m2": null}, "Ge2": {"Vzz_1e21_V_per_m2": -0.28, "asymmetry": 0.96, "isotope": "73Ge", "quadrupole_coupling_size_MHz": 1.32, "highest_NQR_line_MHz": 0.203}}}, "ground_state": {"method": "r²SCAN", "program": "dft", "energy_above_hull_meV_per_atom": 6, "magnetic_order": "ferromagnetic"}, "notes_on_the_results": {"notes": ["In 10²¹ V/m², Vzz comes out as −0.2 (asymmetry 0.22) at Ge1. That isn't given as a value, since it changes much with the k-points.", "At Al2, a coarser mesh of k-points changes the gradient by 18%.", "By Löwdin's projections, Al1's p orbital along the axis of Vzz holds 0.92 electrons, and the two across it 0.92 each on average; Al2's p orbital along the axis of Vzz holds 0.92 electrons, and the two across it 0.93 each on average. These counts move charge from anions to cations, so they compare only between sites with like neighbours, and to about 0.03 electron. In our tests an imbalance of under 0.2 electron followed the gradient poorly.", "At Fe1, Fe2, Fe3, Fe4, Fe5, Fe6, Fe7 and Ge2, a coarser mesh of k-points may change the gradient by up to a quarter, or by 0.04 × 10²¹ V/m² where it is small.", "Where the asymmetry is near 1, Vzz's sign and axis say little."]}, "run_times": {"this_property": ["r²SCAN single point with electric field gradients, 2 runs (32 atoms, spin-polarised): 3.0 min (256 k-points) and 3.1 min (144 k-points) on 16 vCPUs (Intel Xeon).", "r²SCAN single point (32 atoms, 256 k-points, spin-polarised): 4.0 min on 16 vCPUs (Intel Xeon).", "Together these used 2.7 vCPU-hours."]}}